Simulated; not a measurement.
{"defect": "interstitial O", "place": "0.9 Å into the Si₀.₅Ge₀.₅ from interface 2, strained Si₀.₅Ge₀.₅(001) under SiO₂", "stack": "SiO₂ on strained Si₀.₅Ge₀.₅(001)", "series": ["interstitial O in a stack of SiO₂ on strained Si₀.₅Ge₀.₅(001), by its depth at interface 2, strained Si₀.₅Ge₀.₅(001) under SiO₂"], "model": "The clean cell has 208 atoms and is 10.9 × 10.9 Å in the plane. It repeats 18 Å of Si₀.₅Ge₀.₅ and 12 Å of amorphous SiO₂, with no vacuum. In the plane the Si₀.₅Ge₀.₅ has r²SCAN's lattice constant of Si (a = 5.444 Å). The alloy is ordered, but its atoms that bond to the film's anions are all Si, and so are those that bear H. Its band edges are those of a 16-atom cell, which in r²SCAN lay within 0.06 eV (about 10% of the gap) of the mean of six random 64-atom ones. The film is one small, fully bonded network of about 2.2 g/cm³, which stands in for the glass. The channel's atoms with one, two and three bonds to O number 2, 5 and 2 at interface 1, and 2, 5 and 0 at interface 2. The cell has the bonds of a model of SiO₂ on Si(001). That is one of 48 networks that were annealed by switching bonds under a model of springs, with six H atoms on chosen sorts of site. The learned potential PET-MAD relaxed the lowest, and r²SCAN chose among eight for a low energy, a clean gap, a small field in the channel and a usual density. The cell was aged until 47 anneals and pushes with PET-MAD proposed nothing that r²SCAN put 0.01 eV lower. r²SCAN then relaxed its atoms and its period. A real interface has many local structures, and this is only one. The disorder of so small a cell leaves a built-in field of about 0.5 V/nm in the film, in HSE06, which shifts its levels with depth.", "method": "Plane-wave PAW DFT in our DFT code, with waves that fade out about a cutoff of 510 eV and end at 561, the one k-point (¼, ¼, ¼) and 0.01 eV of Gaussian smearing. The meta-GGA r²SCAN and the screened hybrid HSE06 each relaxed all the atoms, at a fixed lattice. The learned potential PET-MAD, which knows no charge, relaxed 78 starts near this site and proposed 24 forms. Rough neutral single points, and then the relaxed states' orbitals, suggested which charges could be stable with the Fermi level between about -1.6 and 2.5 eV on HSE06's scale below. No charge past ±4 was tried, nor past ±2 in a cell that differs from the clean one only by an O atom or an added H. r²SCAN relaxed the likeliest forms, and some that were built by rule, with the charge +1, 0, −1 or −2. In each charge that it held, it also relaxed any new form among the lowest two that another learned potential found from those forms and 32 or more distortions. That search had two rounds, whose starts and forms are counted together, repeats included. The second had more and other distortions, and handed up to twice as many forms to r²SCAN. HSE06 relaxed the lowest of them and further starts, with the charge +1, 0, −1 or −2. Each charge's lowest state was then solved again, in every functional, with a free spin and a search for lower electronic states. A charge counts only if it stays at the defect. Its periodic images are removed by this study's own solution of Komsa and Pasquarello's model, with a Gaussian charge and a fitted dipole between layers of calculated permittivity, lined up at the far atoms. As a check, HSE06 relaxed each state again in a cell of twice the area, without that search. A layer's band edges are calculated apart, in the same functional on a k-mesh, and lined up by the potential at its inner atoms. They are the bulk material's, and lack a thin layer's confinement, though a monolayer's are those of the lone sheet. A crystal's have r²SCAN's shift from spin–orbit coupling, which nothing else has, and a glass's lie in the tails of its bands. No energy has vibrations or temperature.", "known_errors": "Against 10 measured levels of dangling bonds at Si and SiC under SiO₂, HSE06 was 0.58 eV off on average (28% of the gap). That failed our check, as it did no better between like cases than predicting no change. On Si its +1/0 levels were on average 0.31 eV too low (28%), and its 0/−1 levels 0.13 eV too high (12%). On SiC those of a C adatom over a second-layer C, which may not be the measured centre, were 2.01 eV too high (62%). Against 46 measured levels of main-group defects in bulk crystals, placed in the middle of such stacks' channels, HSE06 gave a value for 43, and was 0.13 eV off on average (7% of the gap). That missed our marks, but beat predicting no change between like cases. Against 24 measured levels of transition metals placed likewise, HSE06 was 0.18 eV off on average (13% of the gap). That passed our check. Against 9 measured levels in insulators, which are less surely assigned, HSE06 gave a value for 7, and was 0.54 eV off on average (8% of the insulator's calculated gap), mostly too low. That missed our marks, but beat predicting no change between like cases. Against 36 measured valence offsets at insulators, HSE06 was 0.73 eV off on average (36% of their size), mostly too low. That missed our marks, but beat predicting no change between like cases. HSE06's isotropic hyperfine couplings were a median of 22% from 9 measured ones. That missed our marks, but beat predicting no change between like cases. This stack's HSE06 barrier for electrons from Si₀.₅Ge₀.₅ into amorphous SiO₂, as a mean over its interfaces, is 0.70 eV (23%) under one laboratory's measurement. A 4×4 k-mesh moved r²SCAN's formation energies of seven defects by up to 0.03 eV (about 1%) in a stack on Si that is 12 Å wide, and a Si vacancy's by 0.18 eV (about 5%) in one of 11 Å. The search for forms had one round unless the method says two, and it can miss a lower one, above all in a glass. After one round, a harder search put some charge over 0.1 eV lower in r²SCAN in 18 of 70 random defects, by 0.55 eV on average (19% of those formation energies) and up to 1.3. After two, a third round did so in 8 of 50 others, by 0.47 eV on average (23% of those formation energies) and up to 1.0. A state with fewer than two unpaired electrons had our DFT code's light search for lower electronic states, and its standard one lowered none of 180 such states. In 139 defects, VASP's r²SCAN levels on the same structures differed by 0.02 eV on average (0.8% of the first layer's HSE06 gap).", "notes": ["In HSE06's charge −1 and −2 the defect's rebonding has left Ge11 short of a bond, about 5 Å away and 1.9 Å into the Si₀.₅Ge₀.₅ from interface 2, strained Si₀.₅Ge₀.₅(001) under SiO₂. In HSE06's charge −1 the defect's rebonding has left Ge13 short of a bond, about 4 Å away and 1.9 Å into the Si₀.₅Ge₀.₅ from interface 2, strained Si₀.₅Ge₀.₅(001) under SiO₂. A carrier on such an atom counts as staying at the defect, but the place given and the model of the images don't follow it there. ", "In charge −1 it lies 0.7 Å into the amorphous SiO₂ from interface 2, strained Si₀.₅Ge₀.₅(001) under SiO₂.", "In charge −2 it lies 0.6 Å into the amorphous SiO₂ from interface 2, strained Si₀.₅Ge₀.₅(001) under SiO₂.", "At a level outside the gap of Si₀.₅Ge₀.₅, one of the two charges would in time give its carrier to those bands. It stays at the defect here, since this thin cell's gap is wider or its own atoms hold it."], "conventions": "Edges, levels and orbitals count from each functional's own valence edge of Si₀.₅Ge₀.₅, where that layer comes nearest to the defect. A formation energy has the Fermi level there, and exchanges atoms with O₂ molecules. Atoms keep their numbers in the clean stack. The near atoms' places count from the defect's centre, with z across the layers. Each is at its periodic image nearest that, so a bond may cross the cell's edge. An IAO charge is an atom's charge in our DFT code's intrinsic atomic orbitals. A distortion includes any shift of whole layers against each other, which so small a cell can exaggerate.", "band_edges_eV": {"HSE06": {"Si₀.₅Ge₀.₅": {"valence": 0.0, "conduction": 0.74}, "amorphous SiO₂": {"valence": -4.68, "conduction": 2.8}}, "HISS": {"Si₀.₅Ge₀.₅": {"valence": 0.0, "conduction": 0.98}, "amorphous SiO₂": {"valence": -5.21, "conduction": 3.33}}, "TASK": {"Si₀.₅Ge₀.₅": {"valence": 0.0, "conduction": 0.72}, "amorphous SiO₂": {"valence": -4.43, "conduction": 4.07}}, "r²SCAN": {"Si₀.₅Ge₀.₅": {"valence": 0.0, "conduction": 0.42}, "amorphous SiO₂": {"valence": -4.05, "conduction": 2.32}}, "G₀W₀ from HSE06, in the bulk crystal, on HSE06's scale, with no like correction to the defect's levels": {"known_error": "G₀W₀'s edges aren't shown to be better than the hybrids'. It has no vertex terms or vibrations, its gap of Si is 1.41 eV, or 26% over the 1.12 measured at room temperature, and a start from r²SCAN made seven crystals' gaps 6 to 15% narrower.", "Si₀.₅Ge₀.₅": {"valence": -0.55, "conduction": 0.43}}}, "lowest held charges as the Fermi level rises through the gap of Si₀.₅Ge₀.₅": {"HSE06": ["0"], "HISS": ["0"], "TASK": ["0"], "r²SCAN": ["0"]}, "charge_transition_levels": [{"charges": "0/−1", "eV": {"HSE06": 1.61, "HISS": 2.04, "TASK": 1.51, "r²SCAN": 1.23}, "against Si₀.₅Ge₀.₅": {"over the conduction edge": ["HSE06", "HISS", "TASK", "r²SCAN"]}, "in_HSE06": {"both_charges_can_be_the_lowest": false, "mass_weighted_distortion_angstrom_root_u": 19.7, "note": "The two charges differ in their bonds, so the distortion and any relaxation energy include that rebonding, which may have a barrier.", "from the edges of Si₀.₅Ge₀.₅, eV": {"over_valence": 1.61, "under_conduction": -0.88}, "from the edges of amorphous SiO₂, eV": {"over_valence": 6.29, "under_conduction": 1.18}, "at the fixed atoms of charge −1": {"vertical_level_eV": 0.28, "relaxation_energy_eV": 1.33}, "eV in a cell of twice the area": 1.61}}, {"charges": "0/−2", "eV": {"HSE06": 1.23, "HISS": 1.55, "TASK": 1.13}, "against Si₀.₅Ge₀.₅": {"over the conduction edge": ["HSE06", "HISS", "TASK", "r²SCAN"]}, "in_HSE06": {"both_charges_can_be_the_lowest": true, "mass_weighted_distortion_angstrom_root_u": 19.6, "note": "The two charges differ in their bonds, so the distortion and any relaxation energy include that rebonding, which may have a barrier.", "from the edges of Si₀.₅Ge₀.₅, eV": {"over_valence": 1.23, "under_conduction": -0.49}, "from the edges of amorphous SiO₂, eV": {"over_valence": 5.9, "under_conduction": 1.57}, "eV in a cell of twice the area": 1.15}}, {"charges": "−1/−2", "eV": {"HSE06": 0.84, "HISS": 1.07, "TASK": 0.74, "r²SCAN": 0.62}, "against Si₀.₅Ge₀.₅": {"over the conduction edge": ["HSE06", "HISS", "TASK", "r²SCAN"]}, "in_HSE06": {"both_charges_can_be_the_lowest": false, "mass_weighted_distortion_angstrom_root_u": 2.0, "from the edges of Si₀.₅Ge₀.₅, eV": {"over_valence": 0.84, "under_conduction": -0.1}, "from the edges of amorphous SiO₂, eV": {"over_valence": 5.51, "under_conduction": 1.96}, "at the fixed atoms of charge −1": {"relaxation_energy_eV": 0.09}, "eV in a cell of twice the area": 0.69}}], "U = E(q+1) + E(q−1) − 2E(q), in eV, by q": {"−1": {"HSE06": -0.78, "HISS": -0.98, "TASK": -0.77, "r²SCAN": -0.61}}, "charge_states": [{"charge": "0", "formation_energy_eV": {"HSE06": -3.15, "HISS": -3.38, "r²SCAN": -3.34}, "in_HSE06": {"net_spin_moment_mu_B": 0, "atoms": [{"atom": "O209", "bonds_angstrom": {"Si4": 1.596, "Ge15": 1.79}, "bond_angles_degrees": [138.3], "iao_charge": -0.88}, {"atom": "Si4", "bonds_angstrom": {"O209": 1.596, "O161": 1.644, "O205": 1.646, "Si10": 2.348}, "bond_angles_degrees": [101.8, 109.3, 109.6, 110.8, 112.3, 112.8], "iao_charge": 1.46, "iao_charge_in_the_clean_stack": 1.1}, {"atom": "Ge15", "bonds_angstrom": {"O209": 1.79, "Si7": 2.36, "Si23": 2.362, "Ge20": 2.433}, "bond_angles_degrees": [93.1, 102.7, 105.3, 111.9, 111.9, 128.7], "iao_charge": 0.42, "iao_charge_in_the_clean_stack": -0.16}], "new_bonds_angstrom": {"Si4–O209": 1.6, "Ge15–O209": 1.79}, "broken_bonds_angstrom": {"Si4–Ge15": 3.16}, "largest_move_of_a_host_atom_angstrom": {"within 5 Å": 0.59, "beyond": 0.22}, "included_correction_for_periodic_images_eV": 0.0, "near_atoms_angstrom": {"O209": [0.0, 0.0, 0.0], "Si4": [-1.44, 0.47, -0.5], "Ge15": [0.7, -1.0, 1.31], "O161": [-1.06, 1.34, -1.84], "O205": [-2.44, -0.8, -0.82], "Si7": [2.46, -1.78, -0.05], "H110": [1.96, -1.96, -1.43], "O155": [1.32, 2.6, -1.36], "Si120": [0.27, 2.05, -2.47], "Si10": [-2.42, 1.85, 1.13], "Si23": [1.78, 0.52, 2.75], "Ge20": [-1.01, -2.29, 2.47], "Si14": [3.05, 1.77, 1.25], "O170": [1.04, 1.04, -3.47], "O175": [-0.01, -3.73, -1.18], "Si5": [2.01, 3.37, -0.1], "Si8": [3.97, 0.07, -0.1]}}, "change of HSE06's formation energy in a cell of twice the area, eV": 0.15, "higher_forms_without_the_electronic_search": {"r²SCAN": [{"eV_higher": 0.26, "net_spin_moment_mu_B": 0, "new_bonds_angstrom": {"Si2–O209": 1.63, "Si3–O209": 1.63, "Ge11–Si12": 2.51}, "broken_bonds_angstrom": {"Si2–Si12": 4.08, "Si3–Ge11": 3.53}}, {"eV_higher": 0.99, "net_spin_moment_mu_B": 0, "new_bonds_angstrom": {"Si2–O209": 1.68, "Si3–O209": 1.65}, "broken_bonds_angstrom": {"Si2–Ge13": 2.89, "Si3–Ge11": 3.07}}, {"eV_higher": 1.58, "net_spin_moment_mu_B": 0, "new_bonds_angstrom": {"Si2–O209": 1.73, "Si3–O151": 1.81, "Si3–O209": 1.58}, "broken_bonds_angstrom": {"Si2–Ge13": 3.1, "Si3–Ge11": 3.71, "Si3–Si12": 3.59}}, {"eV_higher": 4.91, "net_spin_moment_mu_B": 0, "new_bonds_angstrom": {"Si130–O209": 1.66, "O167–O209": 1.47}, "broken_bonds_angstrom": {"Si130–O167": 2.42}}, {"eV_higher": 5.04, "net_spin_moment_mu_B": 0, "new_bonds_angstrom": {"Si4–O209": 1.66, "O205–O209": 1.49}, "broken_bonds_angstrom": {"Si4–O205": 2.68}}]}}, {"charge": "−1", "formation_energy_eV": {"HSE06": -1.53, "HISS": -1.34, "r²SCAN": -2.11}, "in_HSE06": {"net_spin_moment_mu_B": 1, "atoms": [{"atom": "O209", "bonds_angstrom": {"Si3": 1.649, "Si2": 1.705}, "bond_angles_degrees": [117.2], "iao_charge": -0.94}, {"atom": "Ge11", "bonds_angstrom": {"Si19": 2.399, "Ge24": 2.434, "Si8": 2.435}, "bond_angles_degrees": [93.5, 102.7, 118.2], "iao_charge": -0.2, "iao_charge_in_the_clean_stack": -0.2}, {"atom": "Si2", "bonds_angstrom": {"O187": 1.662, "O175": 1.669, "O209": 1.705, "Si12": 2.415}, "bond_angles_degrees": [82.9, 94.3, 100.9, 105.4, 126.0, 128.1], "iao_charge": 1.27, "iao_charge_in_the_clean_stack": 1.07}, {"atom": "Ge13", "bonds_angstrom": {"Si21": 2.38, "Si5": 2.414, "Ge18": 2.452}, "bond_angles_degrees": [99.9, 105.8, 107.6], "iao_charge": -0.24, "iao_charge_in_the_clean_stack": -0.24}, {"atom": "Si3", "bonds_angstrom": {"O205": 1.649, "O209": 1.649, "O160": 1.658, "Si12": 2.39}, "bond_angles_degrees": [84.8, 100.2, 110.1, 110.8, 112.4, 131.4], "iao_charge": 1.39, "iao_charge_in_the_clean_stack": 1.09}], "new_bonds_angstrom": {"Si2–O209": 1.71, "Si3–O209": 1.65}, "broken_bonds_angstrom": {"Si2–Ge13": 2.73, "Si3–Ge11": 3.04}, "largest_move_of_a_host_atom_angstrom": {"within 5 Å": 0.8, "beyond": 0.15}, "hirshfeld_spins": {"Ge11": 0.26, "Ge13": 0.13, "Si12": 0.08, "Si8": 0.07}, "hyperfine_couplings_MHz": [{"atom": "Ge11", "isotope": "Ge-73", "isotropic": -100.3, "principal_values": [-129.8, -86.3, -84.7]}, {"atom": "Ge13", "isotope": "Ge-73", "isotropic": -46.6, "principal_values": [-62.8, -38.8, -38.3]}, {"atom": "Si3", "isotope": "Si-29", "isotropic": -34.1, "principal_values": [-43.7, -30.2, -28.4]}, {"atom": "Si2", "isotope": "Si-29", "isotropic": -27.6, "principal_values": [-37.8, -23.7, -21.4]}], "localised_orbitals": [{"eV": 0.37, "spin": "up", "filling": 1.0, "share_on_the_near_atoms": 0.67, "largest_shares": {"Ge11": 0.17, "Ge13": 0.13, "Si12": 0.07, "Si8": 0.05}}, {"eV": 1.05, "spin": "down", "filling": 0.0, "share_on_the_near_atoms": 0.69, "largest_shares": {"Ge11": 0.2, "Ge13": 0.11, "Si12": 0.07, "Si8": 0.06}}], "included_correction_for_periodic_images_eV": 0.05, "near_atoms_angstrom": {"Si4": [-1.26, 0.26, -0.24], "Ge15": [0.44, -0.8, 1.1], "O161": [-0.63, 1.05, -1.53], "O205": [-2.27, -0.92, -0.79], "Si7": [2.33, -1.68, -0.06], "Si120": [0.43, 1.96, -2.36], "H110": [2.05, -1.92, -1.5], "Si23": [1.69, 0.53, 2.64], "Si10": [-2.4, 1.79, 1.17], "O155": [1.52, 2.63, -1.38], "Ge20": [-0.95, -2.19, 2.56], "O170": [1.17, 1.0, -3.45], "Si14": [3.08, 1.81, 1.27], "Si3": [-3.03, -2.38, -0.72], "Si8": [3.99, 0.06, -0.07], "Si5": [2.02, 3.45, -0.06], "O175": [0.3, -3.86, -1.2], "Ge18": [-0.98, 3.26, 2.47], "O209": [-2.13, -3.52, -1.51], "Si12": [-2.39, -3.57, 1.26], "Si19": [-3.73, 0.47, 2.58], "Si2": [-1.11, -4.5, -0.56], "Ge13": [0.36, 4.78, 1.08], "Ge11": [-4.99, -0.92, 1.08], "O187": [-1.31, 4.91, -1.31], "O160": [-4.42, -2.42, -1.62], "Ge24": [4.5, -2.22, 2.59], "Si21": [1.75, -4.91, 2.59]}}, "change of HSE06's formation energy in a cell of twice the area, eV": 0.15}, {"charge": "−2", "formation_energy_eV": {"HSE06": -0.69, "HISS": -0.27, "r²SCAN": -1.49}, "in_HSE06": {"net_spin_moment_mu_B": 0, "atoms": [{"atom": "O209", "bonds_angstrom": {"Si3": 1.676, "Si2": 1.711}, "bond_angles_degrees": [117.9], "iao_charge": -0.95}, {"atom": "Si3", "bonds_angstrom": {"O205": 1.663, "O160": 1.675, "O209": 1.676, "Si12": 2.364}, "bond_angles_degrees": [82.6, 97.2, 105.8, 112.3, 112.4, 133.5], "iao_charge": 1.34, "iao_charge_in_the_clean_stack": 1.09}, {"atom": "Ge11", "bonds_angstrom": {"Si19": 2.413, "Si8": 2.429, "Ge24": 2.46}, "bond_angles_degrees": [90.3, 97.9, 114.2], "iao_charge": -0.28, "iao_charge_in_the_clean_stack": -0.2}], "new_bonds_angstrom": {"Si2–O209": 1.71, "Si3–O209": 1.68}, "broken_bonds_angstrom": {"Si3–Ge11": 2.82}, "largest_move_of_a_host_atom_angstrom": {"within 5 Å": 0.71, "beyond": 0.13}, "included_correction_for_periodic_images_eV": 0.09, "near_atoms_angstrom": {"Si4": [-1.26, 0.26, -0.23], "Ge15": [0.44, -0.8, 1.11], "O161": [-0.63, 1.07, -1.52], "O205": [-2.25, -0.92, -0.8], "Si7": [2.35, -1.67, -0.04], "Si120": [0.43, 1.97, -2.33], "H110": [2.06, -1.9, -1.47], "Si23": [1.69, 0.53, 2.65], "Si10": [-2.4, 1.78, 1.2], "O155": [1.53, 2.64, -1.38], "Ge20": [-0.96, -2.21, 2.55], "O170": [1.16, 1.01, -3.44], "Si14": [3.06, 1.81, 1.27], "Si3": [-3.07, -2.35, -0.65], "Si8": [4.0, 0.07, -0.03], "Si5": [2.03, 3.45, -0.03], "O175": [0.28, -3.86, -1.2], "O209": [-2.16, -3.5, -1.46], "Si12": [-2.39, -3.59, 1.24], "Si19": [-3.77, 0.45, 2.56], "Si2": [-1.12, -4.5, -0.53], "Ge11": [-4.91, -0.95, 0.96], "O160": [-4.42, -2.42, -1.65], "Ge24": [4.56, -2.19, 2.54]}}, "change of HSE06's formation energy in a cell of twice the area, eV": 0.0, "higher_forms_without_the_electronic_search": {"r²SCAN": [{"eV_higher": 0.33, "net_spin_moment_mu_B": 0, "new_bonds_angstrom": {"Si3–O209": 1.61, "Si128–O209": 1.85}, "broken_bonds_angstrom": {"Si3–Ge11": 3.33}}, {"eV_higher": 1.11, "net_spin_moment_mu_B": 0, "new_bonds_angstrom": {"Si2–O209": 1.68, "Si128–O209": 1.8}}]}}], "to_add_to_HSE06's_formation_energies_eV": {"with O from amorphous SiO₂ that is in equilibrium with the element Si": 4.29}, "charges_tried_and_not_held": {"HSE06": {"+1": "a hole lay in the stack's own filled states, wholly or in part"}, "r²SCAN": {"+1": "a hole lay in the stack's own filled states, wholly or in part"}}, "agreement_of_the_functionals": {"formation_energies_of_one_sign": "3 of 3"}, "run_times": ["r²SCAN relaxation in our DFT code (208 atoms): 57 s on 16 vCPUs (AMD EPYC).", "search of the defect's forms with the learned potential PET-MAD, 2 runs (209 atoms): 322 to 375 s each on 16 vCPUs (AMD EPYC).", "r²SCAN single point with a search for lower states in our DFT code (208 atoms): 113 s on 16 vCPUs (AMD EPYC).", "r²SCAN rough single points on the proposed forms in our DFT code, 7 runs (209 atoms): 32 to 122 s each on 16 vCPUs (AMD EPYC 9755, Intel Xeon 6975P-C).", "r²SCAN relaxation in our DFT code, 16 runs (208 to 209 atoms): 12 to 24 s each on one H100.", "relaxations with a learned potential, and not DFT, 4 runs (209 atoms): 7 to 15 s each on one shared H100.", "r²SCAN single point with a search for lower states in our DFT code, 3 runs (209 atoms): 16 s each on one H100.", "HSE06 relaxation in our DFT code (208 atoms): 292 s on 16 vCPUs (AMD EPYC).", "HSE06 single point with a search for lower states in our DFT code (208 atoms): 31 s on one H200.", "HSE06 relaxation in our DFT code, 7 runs (209 to 417 atoms): 20 to 74 s each on one H100.", "HSE06 single point with a search for lower states in our DFT code, 5 runs (209 atoms): 40 to 49 s each on one H100.", "HISS single point with a search for lower states in our DFT code, 4 runs (208 to 209 atoms): 56 to 74 s each on one H100.", "TASK single point with a search for lower states in our DFT code, 3 runs (209 atoms): 12 to 13 s each on one H100.", "TASK single point with a search for lower states in our DFT code (208 atoms): 99 s on 16 vCPUs (AMD EPYC).", "HSE06 relaxation in our DFT code (416 atoms): 37 s on one H200."]}